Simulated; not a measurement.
{"formula": "Sc6SeS5", "space_group": "C2/m", "property": "relaxed structure and formation energy", "method": {"name": "r²SCAN", "program": "dft", "known_error": "On compounds other than oxides and halides in our tests, it missed measured formation enthalpies by 0.06 eV per atom and volumes by 1.6% on average. Its competing phases and elements may have used any of our builds. Put on one zero, their energies agreed within 0.13 meV per atom in nine of ten, but about one magnetic run in fifty ended in another state."}, "notes": ["A learned potential took the relaxation's first steps, and DFT finished it. No distortion of lower symmetry was looked for, except any that an order of spins or orbitals brings, so the crystal may be unstable against one.", "The hull is built from a list of measured and predicted phases of these elements, in the same method. Most of those were relaxed by a learned potential and then loosely by DFT, which in a few left the potential's cell as it was.", "In our tests the cohesive energies of 22 transition metals missed by 0.4 eV per atom on average, and a compound carries its elements' errors in proportion.", "The states at the Fermi level are averaged over about 0.1 eV.", "A label such as Sc1 counts that element's sites, in the structure's order.", "The formation energy is relative to hcp Sc (ferromagnetic in r²SCAN, unlike the real metal; the moments lower that metal by about 40 meV per Sc atom), trigonal Se and orthorhombic S₈.", "Our list of phases has no other structure of this formula, so none was compared."], "values": {"formation_energy_eV_per_atom": -2.057, "energy_above_hull_meV_per_atom": 31, "cohesive_energy_eV_per_atom": 5.51, "band_gap_eV": 0.0, "states_at_fermi_level_per_eV_per_atom": 0.47, "unenhanced_sommerfeld_coefficient_mJ_per_K2_per_mol_of_atoms": 1.1, "density_g_per_cm3": 3.88, "volume_Å3_per_atom": 18.13, "magnetic_order": "none", "dimensions_of_bonding": 3, "is_polar": false, "nearest_neighbours_Å": {"Sc–S": 2.53, "Sc–Se": 2.73}, "neighbours": {"Sc1": "5 S (1 at 2.53, 2 at 2.57 and 2 at 2.66 Å), 1 Se at 2.73 Å and 7 Sc at 3.59 to 3.67 Å [ScS₅Se octahedron]", "Sc2": "5 S at 2.54 to 2.66 Å, 1 Se at 2.75 Å and 7 Sc at 3.50 to 3.67 Å [ScS₅Se octahedron, angles 87 to 94°]", "Se": "6 Sc (2 at 2.73 and 4 at 2.75 Å)", "S1": "6 Sc (2 at 2.53 and 4 at 2.60 Å)", "S2": "6 Sc (2 at 2.65 and 4 at 2.66 Å)", "S3": "6 Sc (2 at 2.54, 2 at 2.57 and 2 at 2.60 Å)"}, "lowest_mixture_of_other_formulas": [{"formula": "ScS", "space_group": "P6_3/mmc", "share_of_atoms": 0.667, "formation_energy_eV_per_atom": -2.123, "structure_is_by_analogy": true}, {"formula": "Sc2SeS", "space_group": "P6_3/mmc", "share_of_atoms": 0.333, "formation_energy_eV_per_atom": -2.017, "structure_is_by_analogy": true}], "energy_above_that_mixture_meV_per_atom": 31}, "structure": {"cell": {"a": 6.432, "b": 11.148, "c": 6.439, "beta": 109.48}, "sites": [["Sc", "4i", 0.2545, 0, 0.735], ["Sc", "8j", 0.2395, 0.3273, 0.7329], ["Se", "2a", 0, 0, 0], ["S", "2d", 0, 0.5, 0.5], ["S", "4g", 0, 0.3331, 0], ["S", "4h", 0, 0.1626, 0.5]], "relaxed_in": "r²SCAN", "before_relaxation": {"source": "a calculated one from the Alexandria database", "space_group": "C2/m", "cell": {"a": 6.446, "b": 11.171, "c": 6.451, "beta": 109.51}, "sites": [["Sc", "4i", 0.256, 0, 0.7362], ["Sc", "8j", 0.2397, 0.3273, 0.7333], ["Se", "2a", 0, 0, 0], ["S", "2d", 0, 0.5, 0.5], ["S", "4g", 0, 0.3329, 0], ["S", "4h", 0, 0.1622, 0.5]]}}, "notes_on_the_results": {"notes": ["Through its 1 Se and 5 S, each Sc shares edges with 12 Sc, and corners with 6 Sc (Sc–S/Se–Sc 175 to 180°).", "The relaxed crystal is itself among the listed phases, one from Alexandria.", "No lower state came from starting with parallel spins."]}, "run_times": {"relaxation_and_ground_state": ["The learned potential PET-MAD, first guess at the structure, which DFT may not use (12 atoms): 10 s on 4 vCPUs (Intel Xeon).", "r²SCAN single point, 3 runs (12 atoms): from 11 s (180 k-points, light settings) to 28 s (36 k-points, spin-polarised) on 4 vCPUs, summing to 53 s.", "r²SCAN single point, 2 runs (12 atoms): 9 s (180 k-points, spin-polarised, light settings) and 23 s (8×8×8 k-mesh) on 16 vCPUs (Intel Xeon).", "r²SCAN relaxation (12 atoms, 192 k-points, 6 steps): 9 s on 16 vCPUs (AMD EPYC).", "r²SCAN single point with band energies (12 atoms, 6×6×6 k-mesh, bands at 282 k-points): 3 s on one H100 GPU.", "Together these used 15 vCPU-minutes and 3 s of an H100."]}}